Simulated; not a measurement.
{"formula": "Cr3Co", "space_group": "Pm-3n", "property": "magnetic ground state among collinear orders", "method": {"name": "r²SCAN", "program": "dft", "known_error": "On metals of V to Ni other than oxides and halides in our tests, it told rightly whether a magnet has a net moment or is an antiferromagnet in 82 of 96, made strong magnets' net moments 14% too large on average, and gave moments to 13 of 22 that have no magnetic order."}, "notes": ["The moments are spins alone, and a site's is that within a sphere whose radius is about 0.4 of its atom's shortest bond.", "The polarisation is averaged over about 0.1 eV.", "Moments that are too large can reverse the polarisation's sign, as they do in iron.", "r²SCAN puts the magnetic metals Cr, Fe and Co too low in energy beside many of their compounds, so one that has been made can seem unstable, most of all where that element is among its competing phases.", "In our tests r²SCAN made most magnetic metals' net moments too large, a few by over half. A weak moment can be several times too large, and even a large one may not be real."], "caution": "Some of these results are doubtful; see the notes after them.", "structure": {"cell": {"a": 4.545}, "sites": [["Cr", "6c", 0.25, 0, 0.5], ["Co", "2a", 0, 0, 0]], "relaxed_in": "r²SCAN", "starting_structure": "a calculated one from the Alexandria database"}, "values": {"magnetic_order": "ferrimagnetic", "kind_of_order_is_decided_in_this_method": false, "net_moment_μB_per_formula_unit": 0.07, "magnetisation_T": 0.016, "site_moments_μB": {"Cr": [1.78, -1.62, -1.88], "Co": [1.01, -1.01]}, "spin_polarisation_at_fermi_level_percent": 2, "list_of_orders": [{"order": "the ground state's order (spins opposed in all of the Cr–Cr pairs at 2.27 Å, half of the Co–Cr pairs at 2.54 Å and half of the Co–Co pairs at 3.94 Å)", "energy_meV_per_magnetic_atom": -55}, {"order": "spins opposed in all of the Cr–Cr pairs at 2.27 Å, half of the Co–Cr pairs at 2.54 Å and none of the Co–Co pairs at 3.94 Å (0.7 μB on Co)", "energy_meV_per_magnetic_atom": -51}, {"order": "spins opposed in all of the Cr–Cr pairs at 2.27 Å, half of the Co–Cr pairs at 2.54 Å and all of the Co–Co pairs at 3.94 Å (0.2 μB on Co)", "energy_meV_per_magnetic_atom": -49}, {"order": "parallel spins (0.4 μB on Cr and 1.6 μB on Co)", "energy_meV_per_magnetic_atom": 0}]}, "ground_state": {"method": "r²SCAN", "program": "dft", "energy_above_hull_meV_per_atom": 252}, "notes_on_the_results": {"notes": ["By their coarse meshes of k-points, the list's energies can be several meV off.", "The magnetic order is undecided, since the lowest states are too close to rank with confidence. One of them has a net moment of 0.6 μB per formula unit, and the values are for another. Spins are opposed in all of the Cr–Cr pairs at 2.27 Å and in half of the Co–Cr pairs at 2.54 Å.", "This is the lowest state found from 34 collinear starts. The list's distances and energies, per Cr or Co atom, are from rougher runs with fewer k-points, on one structure close to the final one. With the two compared states relaxed and with the full k-points, this state lies 37 meV per Cr or Co atom below parallel spins. The list leaves out further states, from +28 up.", "In its magnetic order, a distortion strains the crystal by up to 0.6% and shifts atoms by up to 0.02 Å, which is averaged out in the structure that is given."]}}